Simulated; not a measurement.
{"formula": "La2MgZn16", "space_group": "R3m", "property": "orbital make-up of the electronic states", "method": {"name": "r²SCAN, with Löwdin's projections of the states", "program": "our DFT code", "known_error": "In our tests on 61 crystals, our DFT code and VASP agreed within 0.05 eV on a centre and 1 point on a share nine times in ten, but another choice of orbitals often changes a share by 10 to 60% of itself, and typically moves a centre by 0.1 eV, or by 0.3 for an early metal's d and 0.7 for a metal's p."}, "notes": ["Our DFT code projects the states on free atoms' orbitals, made orthogonal by Löwdin's method, and our own script averages over energy, so counts and shares are approximate.", "A shell's centre is the mean energy of the middle 80% of its filled states, over all its element's atoms, and its marks are the means around their 10% and 90% points. Its count includes its share of the bonds, so a formally empty shell has one too.", "In our tests against measurement (in arXiv:1505.05245 and arXiv:2007.11150), r²SCAN put the d states of Zn and Cd 1.6 to 3.2 eV too high.", "Energies are from the Fermi level, and states are counted down to −12 eV, or −17 for La 5d and Zn 3d. A shell may have gaps between its marks, so its centre is a mean and needn't be a level. Weight in a distant band can pull a mark far out, and the centre too.", "Densities of states are of both spins, and are converged to about 5%, except beside narrow peaks and in dips. Those at the Fermi level are averaged over about 0.1 eV, so beside a steep edge they take in its tail.", "The d shell of La is wide enough to take in part of the neighbours' states, so its weight in the filled states and at the Fermi level can be too high.", "The f shell of La is empty in the free atom, so its count is mixed in from other states, and its weight in the filled states and at the Fermi level depends much on the projection."], "caution": "Some of these results are doubtful; see the notes after them.", "values": {"filled_shells": {"La 5d": {"electrons_per_atom": 3.4, "centre_eV": -2.02, "lower_mark_eV": -6.4, "upper_mark_eV": -0.4}, "La 4f": {"electrons_per_atom": 0.2, "centre_eV": -1.51, "lower_mark_eV": -5.9, "upper_mark_eV": -0.2}, "Zn 3d": {"electrons_per_atom": 10.0, "centre_eV": -7.62, "lower_mark_eV": -8.3, "upper_mark_eV": -7.1}}, "states_at_the_fermi_level_per_eV_per_atom": 0.22, "mean_states_per_eV_per_atom_in_ranges_from_the_fermi_level": {"−1.5 to 0 eV": 0.37, "−0.3 to 0 eV": 0.3, "0 to 0.3 eV": 0.2, "0 to 1.5 eV": 0.26}, "shares_at_the_fermi_level_percent": {"La 5d": 32, "La 4f": 4, "Zn 3d": 2, "the rest": 63}, "states_at_the_fermi_level_per_eV_per_atom_of_its_element": {"La 5d": 0.65, "La 4f": 0.078, "Zn 3d": 0.005}}, "structure": {"cell": {"a": 9.062, "c": 13.279}, "sites": [["La", "3a", 0, 0, 0], ["La", "3a", 0, 0, 0.3215], ["Mg", "3a", 0, 0, 0.567], ["Zn", "3a", 0, 0, 0.768], ["Zn", "9b", 0.1638, 0.8362, 0.1486], ["Zn", "9b", 0.1683, 0.8317, 0.4942], ["Zn", "9b", 0.1697, 0.8303, 0.839], ["Zn", "18c", 0.0431, 0.3765, 0.3279]], "relaxed_in": "r²SCAN", "starting_structure": "a guess, made by putting other elements into another crystal's structure, and relaxing or resizing it with learned potentials"}, "ground_state": {"method": "r²SCAN", "program": "our DFT code", "energy_above_hull_meV_per_atom": 0, "magnetic_order": "none"}, "notes_on_the_results": {"notes": ["Within 1.5 eV of the Fermi level the density of states, per eV and atom and averaged over about 0.1 eV, is highest (0.47) at −1.15 eV. Within 1.5 eV of the Fermi level it is lowest (0.19) at +0.25 eV.", "The rest of the states lies in shells that aren't named, such as most elements' outer s, or in no orbital, as between the atoms. At the Fermi level it is so large that the named shells are a poor description. Most metals' empty p shells aren't projected on, so their neighbours' counts and shares take in part of that weight."]}, "run_times": {"this_property": ["Our DFT code, r²SCAN single point with density of states (19 atoms, 6×6×6 k-mesh, 10×10×10 k-mesh for the density of states): 46 s on 16 vCPUs (AMD EPYC)."]}}